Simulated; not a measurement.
{"material": "amorphous SiO₂/largely crystalline HfO₂ with an oxide layer of 50% La and 50% W, at 10.9×10¹⁴ cations/cm²", "family": "thinner and thicker dipole layers between amorphous silica and largely crystalline hafnia", "design": {"dopant": "W", "codopant": "La", "share": 50, "cations": 12}, "added_cations_1e14_per_cm2": {"La": 5.44, "W": 5.44}, "method": "Learned potentials made this structure. NEP89 quenched the two films, and PET-MAD relaxed them, and then, with every mass set to 25 u, melted the middle of the stack at 5000 K, held it at 3200 K for 4.5 ps, cooled it to 1400 K in 9 ps and then to 100 K, and relaxed it. r²SCAN at 500 eV (PAW, Γ point, dipole correction) then relaxed it for up to 12 steps, towards 0.12 eV/Å. Atoms tagged 0 stayed where the potentials put them, and those tagged 2 moved as one body. The undoped stacks' and crystalline oxides' values were calculated beforehand in the DFT code, with the same PAW files. A threshold shift is the vacuum step of a blank, which is the same stack with a layer of HfO₂, less this stack's. The blank's layer has as many cations as this one. What HSE06 adds to the blank is taken from a blank with eight. No cell was tested for whether bonds still join the silica to the hafnia.", "check_against_measurements": "At this dose the method failed its check. With La, Al and Y, mean shifts from the blank were 0.37 V off, where predicting no shift gives 0.29, though the three came out in the measured order. From the stack with no layer, which wasn't the check's zero, they were 0.20 V off. The measured values were interpolated or scaled from other doses, and the other elements and quantities are unchecked at this one. Measured with La alone, in other stacks: −55 mV for each 10¹⁴/cm² (Suarez-Segovia et al., IEEE Electron Device Letters), and −0.35 V from a cap of unknown dose (Sato et al., VLSI Symposium 2008). No measured shift was compared for W.", "limits": "There is no silicon channel, gate metal or fixed charge, and the layer was put at the interface by hand. The potentials have no explicit long-range electrostatics. PET-MAD's energies favour large dipoles more than r²SCAN's do, so it probably exaggerates differences between layers. The slab's free faces can set its gap. The melt's height is fixed by an assumed volume for each oxide, which the added thickness mostly repeats.", "note": "This is one small glass. Its step scatters from glass to glass by 0.6 to 1.2 V, depending on the layer, so only the mean of many is a prediction. A state's shares are as the DFT code divides it among the atoms, and another division would give other shares.", "zero_of_the_shifts": "The blank only adds HfO₂ to HfO₂, which should shift nothing, yet its vacuum step lies 0.41 ± 0.05 V from that of the stack with no layer, for an unknown cause. So the zero of these shifts is unsure by about that much, and those from the blank were mostly more negative than the measured ones.", "threshold_shift_of_all_cells_V": {"mean": -0.725, "standard_error": 0.071, "cells": 125, "mean_from_the_stack_with_no_layer": -0.318}, "r2SCAN": {"vacuum_step_hafnia_less_silica_eV": 0.471, "slab_gap_eV": 1.732, "highest_filled_state_shares": {"O": 0.93, "Si": 0.0, "Hf": 0.06, "W": 0.0, "La": 0.0}, "lowest_empty_state_shares": {"O": 0.44, "Si": 0.56, "Hf": 0.0, "W": 0.0, "La": 0.0}, "threshold_shift_V": -1.555, "largest_force_left_eV_per_angstrom": 0.096, "dopants": {"La": {"effective_coordination_number": 5.92, "oxygen_bond_angstrom": 2.455, "share_of_its_oxygens_on_Si": 0.3, "share_of_its_oxygens_on_Hf": 0.42}, "W": {"effective_coordination_number": 4.21, "oxygen_bond_angstrom": 1.809, "share_of_its_oxygens_on_Si": 0.04, "share_of_its_oxygens_on_Hf": 0.38}}, "Si_O_Si_bridges": 43, "oxygens_on_one_Si": 9, "O_O_bonds": 0}, "structure_from_the_learned_potentials": {"cell_angstrom": [10.5, 10.5, 32.0], "elements": "O O O Si O O Si O O Si Si Si O O Si Si O Si O Si O Si Si Si O O Si O Si O O O Si Si O O Si O O Si O O Si O O O O O O O O O O Si O Si Si O O Si O O O O O O O O Si O O O O O O O Hf Hf Hf Hf Hf Hf O Hf O Hf O O O O Hf O Hf O O O Hf O O Hf O O O O O O Hf Hf O O O O Hf Hf O O O O O O O O O O Hf O O O O O Hf Hf Hf Hf O Hf O Hf O O O O O Hf O O O O O O O W W La O O O W O O La O O W O W O O O La La La O O O La O O O W O O O", "tags": "100100001000001110111101111100100010100001000010111100110001100001110101211222212111111212221122221122111111212121212111212221212211222212121221111111111111111111111111111111111111111", "positions_angstrom": [[9.558, 9.072, 10.926], [1.394, 6.51, 7.505], [8.62, 4.161, 5.248], [10.052, 7.539, 11.178], [8.257, 10.079, 8.788], [5.277, 7.773, 5.72], [3.845, 8.242, 6.288], [9.301, 0.424, 6.686], [4.996, 8.748, 9.809], [4.896, 7.31, 8.998], [1.675, 0.043, 8.874], [8.517, 4.153, 8.376], [9.757, 8.275, 7.419], [2.667, 0.768, 7.836], [8.384, 10.066, 10.442], [9.258, 1.948, 12.243], [8.806, 1.724, 13.734], [6.628, 7.547, 6.574], [4.593, 6.203, 10.136], [4.528, 1.58, 11.841], [2.954, 1.926, 11.995], [10.427, 7.107, 14.058], [4.367, 3.67, 6.291], [5.515, 9.141, 11.272], [7.066, 9.477, 11.163], [0.412, 4.67, 11.034], [9.339, 4.84, 11.119], [0.476, 7.554, 12.527], [2.022, 5.938, 6.123], [6.277, 7.185, 8.14], [4.997, 2.186, 10.319], [3.202, 4.806, 6.156], [3.911, 0.792, 6.826], [8.727, 9.536, 7.337], [6.223, 3.801, 14.745], [3.847, 7.892, 7.892], [1.715, 0.812, 11.89], [3.892, 2.138, 5.868], [4.679, 3.568, 7.88], [0.535, 7.675, 8.226], [0.061, 2.708, 6.417], [8.836, 3.58, 12.078], [7.195, 4.681, 5.918], [7.486, 8.92, 6.506], [1.434, 8.998, 8.47], [0.747, 5.16, 5.406], [0.404, 1.772, 12.012], [3.81, 9.864, 6.045], [0.175, 7.146, 9.715], [8.599, 1.06, 11.026], [1.879, 10.163, 12.959], [5.409, 2.467, 12.783], [7.202, 4.192, 7.456], [10.064, 4.243, 6.068], [10.219, 5.496, 14.085], [4.52, 6.33, 11.84], [5.148, 2.332, 8.808], [7.341, 6.294, 5.857], [0.371, 0.977, 8.672], [5.128, 3.905, 13.605], [2.052, 0.173, 10.413], [2.702, 7.331, 5.533], [9.688, 4.899, 7.519], [8.979, 2.593, 8.492], [5.714, 4.137, 5.44], [3.055, 6.386, 12.467], [5.406, 5.116, 12.454], [8.316, 4.721, 9.824], [9.943, 1.676, 7.541], [5.124, 7.858, 12.198], [5.21, 1.019, 7.822], [4.764, 10.478, 11.867], [9.958, 0.793, 26.752], [9.987, 9.255, 23.005], [1.469, 1.52, 20.938], [1.208, 3.186, 24.736], [2.961, 4.603, 25.217], [1.208, 1.94, 26.324], [8.214, 7.185, 26.327], [8.285, 2.881, 19.044], [6.46, 4.604, 25.217], [6.693, 5.786, 21.558], [9.229, 6.818, 16.769], [8.148, 8.367, 22.651], [3.081, 4.33, 23.081], [1.322, 8.31, 22.617], [1.3, 1.319, 17.458], [8.22, 8.434, 24.745], [4.78, 9.388, 21.044], [1.21, 5.714, 24.937], [9.961, 9.849, 25.23], [1.212, 8.435, 24.744], [1.242, 2.791, 22.559], [9.907, 1.751, 22.586], [9.964, 8.482, 26.706], [2.96, 8.483, 26.7], [8.209, 1.938, 26.322], [2.958, 3.236, 26.692], [6.219, 9.843, 18.659], [4.648, 2.923, 22.618], [9.959, 3.234, 26.697], [4.709, 0.465, 24.933], [8.605, 6.61, 21.8], [6.955, 6.667, 19.64], [6.405, 9.652, 23.108], [0.834, 6.626, 21.66], [2.796, 5.713, 21.382], [3.035, 0.305, 21.236], [4.711, 5.718, 24.929], [2.986, 7.101, 22.869], [6.457, 3.235, 26.688], [1.482, 9.389, 20.973], [2.958, 9.852, 25.226], [4.712, 8.168, 22.669], [2.964, 6.041, 26.745], [6.477, 7.16, 23.008], [8.212, 0.461, 24.938], [3.02, 9.624, 23.047], [7.85, 4.694, 17.984], [3.011, 1.747, 22.864], [2.959, 0.795, 26.748], [6.444, 1.787, 22.882], [1.207, 0.463, 24.939], [4.707, 3.191, 24.734], [6.459, 9.852, 25.226], [4.459, 4.141, 20.834], [6.461, 6.041, 26.744], [1.4, 4.228, 21.166], [8.215, 3.186, 24.736], [8.212, 5.714, 24.933], [8.191, 2.871, 22.557], [6.368, 0.35, 21.405], [4.708, 1.941, 26.318], [4.712, 7.187, 26.324], [9.96, 6.039, 26.75], [9.961, 4.601, 25.222], [6.193, 2.714, 18.719], [1.211, 7.186, 26.328], [8.804, 8.516, 18.803], [6.462, 8.483, 26.697], [9.784, 6.161, 19.242], [4.71, 8.44, 24.741], [6.457, 0.794, 26.746], [10.026, 5.115, 21.058], [1.186, 7.471, 15.042], [8.939, 6.393, 11.534], [4.724, 1.529, 20.977], [0.754, 9.246, 17.794], [4.851, 5.209, 18.225], [3.596, 4.0, 14.021], [6.392, 4.349, 23.02], [2.338, 10.0, 17.483], [0.637, 2.87, 16.82], [10.056, 0.286, 20.667], [7.398, 6.068, 14.855], [3.114, 8.275, 17.333], [2.857, 10.327, 15.792], [4.691, 3.653, 19.019], [6.87, 7.483, 17.223], [9.083, 8.024, 14.32], [4.764, 7.677, 18.978], [0.805, 2.951, 15.082], [4.81, 6.637, 21.206], [7.87, 9.789, 18.015], [9.333, 2.863, 17.01], [7.516, 7.722, 15.364], [8.693, 0.831, 18.507], [7.949, 4.231, 20.914], [2.68, 6.514, 19.528], [1.648, 4.397, 13.008], [8.414, 3.808, 14.747], [1.162, 6.831, 17.672], [7.96, 9.569, 21.087], [9.982, 3.391, 19.764], [3.341, 2.847, 18.349], [2.963, 8.605, 14.057], [9.872, 4.278, 22.962], [1.234, 4.433, 17.394], [7.869, 1.692, 20.776], [8.24, 6.4, 18.264], [6.087, 8.437, 14.688], [8.019, 9.623, 16.255], [3.2, 10.448, 19.003]]}, "structure_after_r2SCAN": {"cell_angstrom": [10.5, 10.5, 32.0], "elements": "O O O Si O O Si O O Si Si Si O O Si Si O Si O Si O Si Si Si O O Si O Si O O O Si Si O O Si O O Si O O Si O O O O O O O O O O Si O Si Si O O Si O O O O O O O O Si O O O O O O O Hf Hf Hf Hf Hf Hf O Hf O Hf O O O O Hf O Hf O O O Hf O O Hf O O O O O O Hf Hf O O O O Hf Hf O O O O O O O O O O Hf O O O O O Hf Hf Hf Hf O Hf O Hf O O O O O Hf O O O O O O O W W La O O O W O O La O O W O W O O O La La La O O O La O O O W O O O", "tags": "100100001000001110111101111100100010100001000010111100110001100001110101211222212111111212221122221122111111212121212111212221212211222212121221111111111111111111111111111111111111111", "positions_angstrom": [[9.641, 9.062, 10.858], [1.394, 6.51, 7.505], [8.62, 4.161, 5.248], [10.116, 7.525, 11.128], [8.257, 10.079, 8.788], [5.277, 7.773, 5.72], [3.845, 8.242, 6.288], [9.301, 0.424, 6.686], [5.026, 8.749, 9.798], [4.896, 7.31, 8.998], [1.675, 0.043, 8.874], [8.517, 4.153, 8.376], [9.757, 8.275, 7.419], [2.667, 0.768, 7.836], [8.462, 10.072, 10.439], [9.383, 1.956, 12.25], [8.95, 1.795, 13.75], [6.628, 7.547, 6.574], [4.632, 6.177, 10.102], [4.654, 1.57, 11.854], [3.079, 1.928, 11.916], [10.668, 7.188, 13.905], [4.367, 3.67, 6.291], [5.606, 9.123, 11.245], [7.149, 9.459, 11.13], [0.472, 4.637, 10.879], [9.416, 4.833, 11.067], [0.669, 7.534, 12.346], [2.022, 5.938, 6.123], [6.277, 7.185, 8.14], [5.176, 2.176, 10.323], [3.202, 4.806, 6.156], [3.911, 0.792, 6.826], [8.727, 9.536, 7.337], [6.367, 3.895, 14.706], [3.847, 7.892, 7.892], [1.839, 0.797, 11.892], [3.892, 2.138, 5.868], [4.679, 3.568, 7.88], [0.535, 7.675, 8.226], [0.061, 2.708, 6.417], [8.956, 3.579, 12.039], [7.195, 4.681, 5.918], [7.486, 8.92, 6.506], [1.434, 8.998, 8.47], [0.747, 5.16, 5.406], [0.518, 1.746, 11.991], [3.81, 9.864, 6.045], [0.164, 7.088, 9.66], [8.694, 1.05, 11.048], [2.068, 10.154, 12.941], [5.533, 2.432, 12.816], [7.202, 4.192, 7.456], [10.064, 4.243, 6.068], [10.444, 5.575, 13.973], [4.646, 6.296, 11.802], [5.148, 2.332, 8.808], [7.341, 6.294, 5.857], [0.371, 0.977, 8.672], [5.264, 3.913, 13.575], [2.098, 0.17, 10.392], [2.702, 7.331, 5.533], [9.688, 4.899, 7.519], [8.979, 2.593, 8.492], [5.714, 4.137, 5.44], [3.199, 6.374, 12.439], [5.539, 5.066, 12.356], [8.321, 4.73, 9.818], [9.943, 1.676, 7.541], [5.273, 7.812, 12.144], [5.21, 1.019, 7.822], [4.872, 10.462, 11.853], [10.449, 0.754, 26.3], [10.479, 9.224, 22.555], [1.971, 1.53, 20.508], [1.7, 3.147, 24.284], [3.452, 4.564, 24.766], [1.7, 1.902, 25.872], [8.705, 7.146, 25.876], [8.736, 2.946, 18.661], [6.952, 4.566, 24.765], [7.146, 5.773, 21.124], [9.506, 6.923, 16.332], [8.632, 8.346, 22.209], [3.586, 4.316, 22.61], [1.806, 8.299, 22.172], [1.724, 1.462, 17.288], [8.711, 8.396, 24.293], [5.234, 9.362, 20.615], [1.701, 5.675, 24.485], [10.452, 9.811, 24.778], [1.703, 8.396, 24.292], [1.733, 2.797, 22.108], [10.395, 1.756, 22.133], [10.456, 8.443, 26.255], [3.451, 8.445, 26.248], [8.701, 1.9, 25.87], [3.449, 3.197, 26.241], [6.74, 10.054, 18.502], [5.151, 2.899, 22.163], [10.45, 3.196, 26.246], [5.2, 0.426, 24.482], [9.077, 6.582, 21.378], [7.392, 6.777, 19.27], [6.885, 9.622, 22.639], [1.315, 6.628, 21.196], [3.279, 5.718, 20.93], [3.525, 0.314, 20.85], [5.203, 5.679, 24.477], [3.455, 7.081, 22.429], [6.949, 3.196, 26.236], [1.997, 9.384, 20.535], [3.449, 9.813, 24.775], [5.192, 8.142, 22.235], [3.456, 6.002, 26.294], [6.954, 7.134, 22.567], [8.703, 0.423, 24.486], [3.504, 9.6, 22.62], [8.274, 4.804, 17.585], [3.501, 1.74, 22.448], [3.451, 0.756, 26.297], [6.942, 1.752, 22.419], [1.699, 0.424, 24.487], [5.198, 3.153, 24.282], [6.95, 9.814, 24.774], [4.987, 4.13, 20.344], [6.953, 6.003, 26.293], [1.891, 4.234, 20.712], [8.707, 3.147, 24.284], [8.704, 5.676, 24.482], [8.666, 2.844, 22.117], [6.861, 0.313, 20.902], [5.199, 1.902, 25.866], [5.204, 7.149, 25.872], [10.452, 6.001, 26.298], [10.452, 4.562, 24.77], [6.67, 2.778, 18.196], [1.703, 7.148, 25.877], [9.28, 8.589, 18.355], [6.954, 8.445, 26.246], [10.198, 6.243, 18.84], [5.202, 8.401, 24.29], [6.948, 0.756, 26.295], [10.509, 5.13, 20.625], [1.435, 7.592, 14.854], [9.019, 6.377, 11.518], [5.209, 1.509, 20.561], [1.2, 9.428, 17.539], [5.367, 5.344, 17.78], [3.731, 4.023, 13.955], [6.878, 4.32, 22.57], [2.761, 10.215, 17.161], [1.047, 2.992, 16.576], [10.564, 0.277, 20.228], [7.518, 6.24, 14.522], [3.505, 8.451, 16.798], [3.257, 10.643, 15.49], [5.188, 3.756, 18.501], [7.203, 7.656, 16.923], [9.318, 8.135, 14.029], [5.173, 7.797, 18.577], [1.21, 2.918, 14.845], [5.268, 6.623, 20.776], [8.315, 9.904, 17.667], [9.734, 2.954, 16.676], [7.732, 7.879, 15.056], [9.234, 0.893, 18.094], [8.422, 4.225, 20.466], [3.154, 6.606, 19.093], [1.797, 4.437, 12.882], [8.562, 3.943, 14.688], [1.561, 7.01, 17.342], [8.487, 9.563, 20.662], [10.482, 3.479, 19.258], [3.823, 3.0, 17.793], [3.359, 8.706, 14.073], [10.365, 4.267, 22.509], [1.597, 4.624, 16.98], [8.362, 1.699, 20.328], [8.654, 6.516, 17.894], [6.295, 8.652, 14.442], [8.286, 9.794, 15.898], [3.752, 10.506, 18.625]]}, "run_times": ["melt and quench of 2 cells with the learned potential PET-MAD, 64 runs (183 atoms): 2,870 to 6,989 s each on 4 vCPUs (AMD EPYC, Intel Xeon).", "r²SCAN relaxation, 127 runs (183 atoms): 169 to 1,057 s each on 16 vCPUs (AMD EPYC, Intel Xeon).", "HSE06 single point, 3 runs (183 atoms): 567 to 1,254 s each on 16 vCPUs (AMD EPYC, Intel Xeon)."]}